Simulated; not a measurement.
{"step": "AlClI2* → AlI2* + Cl*", "face": "D0₂₃-ZrAl₃(110)", "about": "Part of a network of reactions for the thermal atomic layer deposition of ZrAl3 on itself. The slab was cut from the crystal at rev-vdW-DF2's lattice (a = 4.007, c = 17.296 Å), and is 8.6 Å thick, with its lowest 57% of atoms held and Al outermost. In rev-vdW-DF2 it had the lowest surface energy of 26 endings of 5 low-index faces that aren't polar, each in its smallest cell, at chemical potentials midway between those of the film's equilibria with its two neighbouring solids. In rev-vdW-DF2's tests of this slab with Cl, CO and an adatom, a finer k-mesh than the energies' moved an energy of adsorption by up to 0.03 eV (1.9%), a wider cell (where the site was the same) by 0.01 eV (0.7%), and more held layers by 0.05 eV (3.6%), where the percentages are of those energies' mean size. The film is taken to be this form of the crystal, though it may grow in another, or be amorphous.", "method": "Plane-wave PAW DFT in our DFT code. rev-vdW-DF2 made the structures and vibrations, from starts that learned potentials proposed, and r²SCAN+rVV10, optB88-vdW and RPBE are single points on those structures. optB88-vdW is close kin to rev-vdW-DF2, so their agreement shows little, and RPBE has no dispersion, so it binds large fragments too weakly. A star marks what is adsorbed. Each fragment is alone in its cell on a clean face, where a film that grows is crowded and rough. Energies are electronic, with no zero-point energy unless they say so. The slab is Al66Zr18, with its lowest 48 atoms held, in a cell of 1.47 nm² by 25 Å, with a dipole correction. Its k-mesh is 2×2 shifted for structures and 3×3 shifted for energies, which are extrapolated from a Gaussian smearing of 0.2 eV. Each energy had a search for lower electronic states. rev-vdW-DF2's also tested for a magnet, and the other methods have spin only where it found one. Wavenumbers are with the slab held still, so by the reduced mass the stretch of a bond to one of its atoms is too low, by up to about half where that atom is much the lighter. Reactants and products are each at their lowest found, and apart, from runs that aren't among those timed here. Free molecules and solids were relaxed in rev-vdW-DF2 too, in cells and meshes of their own, and each method has one cutoff for them and the slab. Atoms count as bonded within 1.22 times the sum of their covalent radii plus 0.1 Å, and hollows of different stacking aren't told apart.", "search": "The learned potential PET-MAD began 18 scans and 40 guesses with the bonds half made, and refined the lowest, which it also tried at 24 other places. Another learned potential climbed from 32 copies of the lowest tops. DFT tried 2 of the lowest paths, and a lower one may exist. Moves between sites and conformers are taken to be faster than the step. One calculator jumped between all these structures, which is the likely cause of any warning on its trajectory's energy.", "known_errors": ["Against 15 barriers of small molecules on Ru, Rh, Ir and NiAl, derived from measurements (three are those of functionals that match molecular beams, one of them RPBE), the mean absolute error was 0.41 eV (46% of the mean size) in rev-vdW-DF2, 0.50 (55%) in r²SCAN+rVV10, 0.35 (39%) in optB88-vdW and 0.16 (18%) in RPBE. On average rev-vdW-DF2 put the 7 from the gas 0.56 eV (77%) too low, the 5 splittings on the surface 0.29 eV (31%) too low and the 3 recombinations 0.28 eV (22%) too high. In rev-vdW-DF2, 29 differences between them of over 0.2 eV (0.87 on average) were 58% off, and 86% had the right sign. So rev-vdW-DF2 missed our pass mark (0.2 eV and 25%, with differences under 50% off and 85% right in sign). RPBE met it. Trends between faces are barely tested. No measured case had a halogen, a precursor or a large ligand, or was on Mo or a silicide.", "In all 26 whole reactions that were checked against tabulated enthalpies (of metal halides, carbonyls and RuO₄), all four methods put the way from the gaseous precursor to the film too far uphill, by a mean 1.6 to 1.9 eV a molecule (47% to 57% of the mean size). Their spread doesn't show this error, and how it's shared among the steps is unknown.", "A random 162 steps were searched again on PET-MAD alone, about three times as hard and from another seed. In rev-vdW-DF2 its top was over 0.1 eV lower (about 14% of a typical barrier) in 24, and that much higher in 11. Only 10 of the lower ones were converged saddles that lead to the products, and those were at most 0.5 eV lower.", "As a test of the program alone, VASP made r²SCAN+rVV10 single points on the same structures for 1099 steps of smaller fragments without spin. Its barriers differed from our DFT code's by a mean 0.004 eV (0.6% of their mean size), and by at most 0.03."], "outcome": "The top is a saddle that was converged on DFT's forces, with a negative curvature along its mode. DFT relaxations from its two sides gave the structures before and after it. Those could stop at 0.05 eV/Å, so either may be a shelf and no true minimum.", "top_above_the_reactants_eV": {"rev-vdW-DF2": 0.1, "r²SCAN+rVV10": 0.13, "optB88-vdW": 0.09, "RPBE": 0.08, "range": "0.05 eV, of values near zero (0.04 eV without RPBE)"}, "top_above_the_free_molecule_eV": {"rev-vdW-DF2": -2.43, "r²SCAN+rVV10": -2.48, "optB88-vdW": -2.38, "RPBE": -1.45, "range": "1.03 eV, 47% of their mean size (0.10 eV without RPBE)", "signs": "agree"}, "reaction_energy_eV": {"rev-vdW-DF2": -0.08, "r²SCAN+rVV10": -0.06, "optB88-vdW": -0.07, "RPBE": -0.17, "range": "0.11 eV, of values near zero (0.02 eV without RPBE)", "signs": "agree"}, "rates": {"about": "By transition-state theory, at kT/h over the highest in free energy of the top and the two sides, with no tunnelling, diffusion or count of equivalent paths. Where two fragments meet, a constant is per site, and is to be multiplied by both coverages. The adsorbate's atoms vibrate harmonically on a rigid slab, with imaginary modes and those under 50 cm⁻¹ raised to that, which understates the entropy of what is loosely bound.", "°C": [200, 300, 400], "forward": {"rev-vdW-DF2_zero_point_change_to_the_top_eV": -0.01, "rev-vdW-DF2_prefactor_over_the_top_at_300_°C_per_s": "4.2e+12", "log10_rate_constant_per_s": {"rev-vdW-DF2": [11.7, 11.9, 12.0], "r²SCAN+rVV10": [11.3, 11.6, 11.7], "optB88-vdW": [11.7, 11.9, 12.0], "RPBE": [11.8, 12.0, 12.1], "range": [0.5, 0.4, 0.4], "range_without_RPBE": [0.4, 0.3, 0.3]}}, "backward": {"rev-vdW-DF2_zero_point_change_to_the_top_eV": -0.01, "rev-vdW-DF2_prefactor_over_the_top_at_300_°C_per_s": "2.6e+12", "log10_rate_constant_per_s": {"rev-vdW-DF2": [10.6, 10.9, 11.1], "r²SCAN+rVV10": [10.5, 10.8, 11.1], "optB88-vdW": [10.7, 11.0, 11.2], "RPBE": [9.8, 10.2, 10.6], "range": [0.9, 0.8, 0.6], "range_without_RPBE": [0.2, 0.2, 0.1]}}, "from_the_gas": {"about": "Of an ideal gas that is trapped at every collision, and then either leaves or takes this step, on 15 sites a nm².", "collisions_per_site_and_s_at_10_Pa": [4500.0, 4100.0, 3800.0], "log10_chance_per_collision": {"rev-vdW-DF2": [0.0, 0.0, 0.0], "r²SCAN+rVV10": [0.0, 0.0, 0.0], "optB88-vdW": [0.0, 0.0, 0.0], "RPBE": [0.0, 0.0, 0.0], "range": [0.0, 0.0, 0.0], "range_without_RPBE": [0.0, 0.0, 0.0]}}}, "in_rev-vdW-DF2": {"apart": {"AlClI2*": "Al to 4 Al and 1 Zr; Cl to 1 Al; I to 1 Al (×2)", "AlI2*": "Al to 4 Al and 1 Zr; I to 1 Al (×2)", "Cl*": "Cl to 2 Al"}, "along_the_path": {"before": {"eV_against_the_top_on_the_structures_mesh": -0.09, "parting_Al1–Cl2_Å": 2.39, "bonded": "Al to 3 Al and 1 Zr; Cl to 1 Al; I to 1 Al (×2)"}, "top": {"eV_against_the_top_on_the_structures_mesh": 0.0, "parting_Al1–Cl2_Å": 3.02, "bonded": "Al to 4 Al and 1 Zr; Cl to 1 Al; I to 1 Al (×2)"}, "after": {"eV_against_the_top_on_the_structures_mesh": -0.18, "parting_Al1–Cl2_Å": 3.81, "bonded": "Al to 4 Al and 1 Zr; Cl to 2 Al; I to 1 Al (×2)"}}, "at_the_top": {"bonds_to_the_slab_Å": {"Al1–Zr(s)": [2.72], "Al1–Al(s)": [2.89, 2.93, 3.0, 3.01], "Cl2–Al(s)": [2.25], "I3–Al(s)": [2.92], "I4–Al(s)": [2.96]}, "own_bonds_Å": {"Al1–I3": 2.68, "Al1–I4": 2.63}, "bader_charge_e": -1.41, "bader_charges_e": {"Al1": 0.81, "Cl2": -0.83, "I3": -0.69, "I4": -0.7}, "work_function_eV": {"clean": 4.21, "with_it": 4.5}, "d_band_centre_of_the_bonded_atoms_when_clean_eV": 1.24, "largest_move_of_a_slab_atom_Å": 0.11, "wavenumbers_cm-1": "68i 26 35 36 61 68 78 97 128 257 276 315", "structure_Å": "Al1 0.00 0.00 1.25; Cl2 -0.04 -2.87 2.20; I3 2.16 0.26 2.80; I4 -2.13 0.51 2.71; Zr(s) 0.09 -0.09 -1.47; Al(s) 2.61 -0.56 0.03; Al(s) 0.64 -2.57 0.07; Al(s) -2.58 0.45 -0.22; Al(s) -0.49 2.53 -0.32"}}, "notes": ["No barrier was sought between the gas and its adsorbed state."], "run_times": ["a search for a fragment's poses with the learned potential PET-MAD (88 atoms): 424 s on 16 vCPUs (AMD EPYC).", "a search for a step's saddles with the learned potential PET-MAD (88 atoms): 411 s on 16 vCPUs (AMD EPYC).", "rev-vdW-DF2 search for a saddle and its ends in our DFT code, with the learned potential PET-MAD choosing the steps (88 atoms): 354 s on 16 vCPUs (AMD EPYC).", "rev-vdW-DF2 relaxation of a slab in our DFT code (84 atoms): 34 s on 16 vCPUs (Intel Xeon).", "rev-vdW-DF2 single point on a slab in our DFT code, with a search for lower electronic states, 3 runs (84 to 88 atoms): 63 to 272 s each on 16 vCPUs (AMD EPYC, Intel Xeon).", "r²SCAN+rVV10 single point on a slab in our DFT code, with a search for lower electronic states, 2 runs (84 to 88 atoms): 99 to 158 s each on 16 vCPUs (AMD EPYC, Intel Xeon).", "optB88-vdW single point on a slab in our DFT code, with a search for lower electronic states, 2 runs (84 to 88 atoms): 40 to 56 s each on 16 vCPUs (AMD EPYC).", "RPBE single point on a slab in our DFT code, with a search for lower electronic states, 2 runs (84 to 88 atoms): 31 to 64 s each on 16 vCPUs (AMD EPYC, Intel Xeon).", "searches for saddles and their ends with a learned potential, and not DFT (88 atoms): 17 s on one shared H100.", "rev-vdW-DF2 force constants of an adsorbate by finite differences in our DFT code (88 atoms): 352 s on 16 vCPUs (Intel Xeon)."]}